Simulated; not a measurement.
{"formula": "Ca2Pt2Sn", "space_group": "Immm", "property": "plasma frequency and Fermi velocity", "method": {"name": "r²SCAN", "program": "The DFT code and BoltzTraP2 26.3.1", "known_error": "In our tests on 28 metals, its plasma frequencies missed the measured ones by 13% in the median and were mostly too high, most of all in the magnets Fe and FeSn, at 1.7 and 2.6 times the measured."}, "notes": ["BoltzTraP2 interpolated the bands from 298 irreducible k-points. The sums over the Fermi surface are at 300 K, without spin–orbit coupling. The plasma frequency is Drude's, unscreened. All electrons are taken to have one mean free path λ, which isn't calculated. Correlations that make electrons heavier are left out."], "caution": "The crystal's structure or ground state is in some doubt; see the notes after the results.", "structure": {"cell": {"a": 4.445, "b": 5.743, "c": 8.848}, "sites": [["Ca", "4i", 0, 0, 0.301], ["Pt", "4g", 0, 0.2665, 0], ["Sn", "2b", 0, 0.5, 0.5]], "relaxed_in": "r²SCAN", "starting_structure": "a calculated one from the Alexandria database"}, "values": {"plasma_frequency_eV": 4.44, "rms_fermi_velocity_1e5_m_per_s": 6.0, "resistivity_times_mean_free_path_1e-16_ohm_m2": 17.3, "lowest_plasma_frequency_eV": 2.56, "highest_plasma_frequency_eV": 6.78, "resistivity_times_mean_free_path_along_best_axis_1e-16_ohm_m2": 8.33, "resistivity_times_mean_free_path_along_worst_axis_1e-16_ohm_m2": 44.7}, "ground_state": {"method": "r²SCAN", "program": "dft", "energy_above_hull_meV_per_atom": 29, "magnetic_order": "none"}, "notes_on_the_results": {"notes": ["The plasma frequency is 6.78 eV along a, 2.58 along b and 2.56 along c, with a root mean square of 4.44. On their own k-mesh, these sums have 0.47 states per eV and atom at the Fermi level.", "The resistivity times λ is 8.33 × 10⁻¹⁶ Ω m² along a, 31.8 along c and 44.7 along b, with a harmonic mean of 17.3.", "The remaining notes are on the crystal's structure and ground state.", "The crystal lies 29 meV per atom above another structure of this formula, one built by analogy with a form of Ca₂Pt₂Ge, in space group C2/c."]}, "run_times": {"this_property": ["r²SCAN single point with band energies, 2 runs (5 atoms, 576 k-points): 27 s (bands at 136 k-points) and 30 s (bands at 298 k-points) on 4 vCPUs (Intel Xeon).", "r²SCAN single point with band energies (5 atoms, 576 k-points, bands at 320 k-points): 10 s on 16 vCPUs (Intel Xeon).", "BoltzTraP2, band interpolation and Boltzmann transport, 2 runs (5 atoms, 3 bands): 5 s (136 irreducible k-points) and 6 s (298 irreducible k-points) on 4 vCPUs (AMD EPYC).", "Together these used 7.2 vCPU-minutes."]}}